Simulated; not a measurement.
{"formula": "PdIn", "space_group": "C2/m", "property": "relaxed structure and formation energy", "method": {"name": "r²SCAN", "program": "dft", "known_error": "On alloys and other crystals with few anions or none in our tests, it missed measured formation enthalpies by 0.05 eV per atom and volumes by 1.5% on average. Its competing phases and elements may have used any of our builds. Put on one zero, their energies agreed within 0.13 meV per atom in nine of ten, but about one magnetic run in fifty ended in another state."}, "notes": ["A learned potential took the relaxation's first steps, and DFT finished it. No distortion of lower symmetry was looked for, except any that an order of spins or orbitals brings, so the crystal may be unstable against one.", "The hull is built from a list of measured and predicted phases of these elements, in the same method. Most of those were relaxed by a learned potential and then loosely by DFT, which in a few left the potential's cell as it was.", "In our tests the cohesive energies of 22 transition metals missed by 0.4 eV per atom on average, and a compound carries its elements' errors in proportion.", "The states at the Fermi level are averaged over about 0.1 eV.", "A label such as Pd1 counts that element's sites, in the structure's order.", "The formation energy is relative to fcc Pd (ferromagnetic in r²SCAN, unlike the real metal; the moments lower that metal by about 10 meV per Pd atom) and tetragonal In."], "structure": {"cell": {"a": 13.179, "b": 4.425, "c": 7.583, "beta": 122.38}, "sites": [["Pd", "2a", 0, 0, 0], ["Pd", "4i", 0.1065, 0, 0.4467], ["Pd", "4i", 0.2594, 0, 0.2695], ["In", "2d", 0, 0.5, 0.5], ["In", "4i", 0.1499, 0, 0.8493], ["In", "4i", 0.372, 0, 0.7567]], "relaxed_in": "r²SCAN", "before_relaxation": {"source": "a calculated one from the Alexandria database", "space_group": "C2/m", "cell": {"a": 13.298, "b": 4.477, "c": 7.636, "beta": 122.25}, "sites": [["Pd", "2a", 0, 0, 0], ["Pd", "4i", 0.1062, 0, 0.4471], ["Pd", "4i", 0.2595, 0, 0.2712], ["In", "2d", 0, 0.5, 0.5], ["In", "4i", 0.1504, 0, 0.8505], ["In", "4i", 0.372, 0, 0.7569]]}}, "values": {"formation_energy_eV_per_atom": -0.57, "energy_above_hull_meV_per_atom": 3, "cohesive_energy_eV_per_atom": 3.82, "band_gap_eV": 0.0, "states_at_fermi_level_per_eV_per_atom": 0.34, "unenhanced_sommerfeld_coefficient_mJ_per_K2_per_mol_of_atoms": 0.81, "density_g_per_cm3": 9.84, "volume_Å3_per_atom": 18.67, "magnetic_order": "none", "dimensions_of_bonding": 3, "is_polar": false, "nearest_neighbours_Å": {"Pd–In": 2.68}, "neighbours": {"Pd1": "6 In (2 at 2.76 and 4 at 2.79 Å) and 4 Pd at 2.89 Å", "Pd2": "7 In at 2.76 to 2.99 Å and 4 Pd (1 at 2.89, 2 at 2.93 and 1 at 2.96 Å)", "Pd3": "7 In at 2.68 to 3.16 Å and 4 Pd (1 at 2.89, 2 at 2.93 and 1 at 2.96 Å)", "In1": "6 Pd (2 at 2.68 and 4 at 2.76 Å) and 6 In (2 at 3.19 and 4 at 3.20 Å)", "In2": "6 Pd at 2.70 to 2.89 Å and 5 In (2 at 3.20, 2 at 3.26 and 1 at 3.36 Å)", "In3": "8 Pd at 2.75 to 3.16 Å and 3 In (1 at 3.19, 1 at 3.36 and 1 at 3.42 Å)"}, "lowest_mixture_of_other_formulas": [{"formula": "Pd13In9", "space_group": "P-3m1", "share_of_atoms": 0.524, "formation_energy_eV_per_atom": -0.588, "structure_is_by_analogy": true}, {"formula": "Pd2In3", "space_group": "P-3m1", "share_of_atoms": 0.476, "formation_energy_eV_per_atom": -0.556, "structure_is_from": "the Materials Project"}], "energy_above_that_mixture_meV_per_atom": 3}, "measured": ["Measured on InPd (B2, Pm-3m): band gap 0 eV (a metal, no gap).", "Measured on PdIn (Pm-3m): formation enthalpy -122.8 kJ/mol (powder, 320 K, liquid-tin solution calorimetry)."], "notes_on_the_results": {"notes": ["Another structure of this formula, one built by analogy with a form of PdAl, in space group P2_13, lies 3 meV per atom below the crystal, which counts as a tie, and its volume is about 4% smaller.", "Another structure of this formula, one from the Materials Project in space group Pm-3m, lies 4 meV per atom above the crystal, which counts as a tie, and its volume is about 7% smaller.", "The relaxed crystal is itself among the listed phases, one built by analogy.", "No lower state came from starting with parallel spins."]}, "run_times": {"relaxation_and_ground_state": ["The learned potential PET-MAD, first guess at the structure, which DFT may not use (10 atoms): 10 s on 4 vCPUs (AMD EPYC).", "r²SCAN single point, 2 runs (10 atoms): 14 s (192 k-points, light settings) and 15 s (45 k-points, spin-polarised) on 4 vCPUs (Intel Xeon).", "r²SCAN single point, 3 runs (10 atoms): from 6 s (192 k-points, spin-polarised, light settings) to 8 s (540 k-points) on 16 vCPUs (AMD EPYC), summing to 20 s.", "r²SCAN relaxation, 2 runs (10 atoms): 12 s (225 k-points, 5 steps) and 14 s (540 k-points, 4 steps) on 16 vCPUs (AMD EPYC).", "r²SCAN single point with band energies (10 atoms, 240 k-points, bands at 314 k-points): 13 s on 16 vCPUs (AMD EPYC).", "Together these used 18 vCPU-minutes."]}}